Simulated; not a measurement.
{"formula": "Ni7Pt", "space_group": "Fm-3m", "property": "shifts of the vibrations at Γ with pressure", "method": {"name": "harmonic modes at Γ, from force constants by displacements in r²SCAN, in cells with 2% less and more volume, with the shape and atoms relaxed, in the same magnetic order", "program": "The DFT code, with our own scripts for the modes and their slopes", "known_error": "In our only test on a metal, Sb, the slope was nearly twice the measured one, while in 14 insulators without moments, half of 62 measured slopes, all under 10 cm⁻¹ per GPa, were met within 0.4."}, "notes": ["A Grüneisen parameter is −d ln ν/d ln V, and a slope is that times the frequency over the bulk modulus, both at zero pressure and 0 K.", "In our tests, two codes' Grüneisen parameters differed by up to 0.15 for lines above 170 cm⁻¹, and mostly by up to 0.4 for those from 90 to 150, and none under 90 was compared. For a line near 90 cm⁻¹ that pressure softens fast, they were −5.9 and −4.4.", "In our tests on 20 non-magnetic metals in r²SCAN, 1.5 times the k-points along each axis changed the highest line's Grüneisen parameter by 3% or less in 18, and by 10 and 14% in the other two.", "The k-points can move a metal's low modes far: in our tests a denser mesh raised one by half in one metal, and made a large imaginary one real in another.", "The values leave out spin–orbit coupling.", "The remaining notes are on the crystal's structure and ground state.", "r²SCAN can give a metal moments that are too large, or that the real one lacks, and can choose the wrong order."], "caution": "Some of these results are doubtful; see the notes after them.", "values": {"highest_mode_slope_cm-1_per_GPa": 3.2, "highest_mode_gruneisen_parameter": 2.32, "least_gruneisen_parameter_of_modes_from_50_cm-1": 1.4, "modes": [{"frequency_cm-1": 114, "symmetry": "T1u", "allowed_in": "infrared", "gruneisen_parameter": 1.5, "slope_cm-1_per_GPa": 0.8, "kinetic_energy_and_motion": "Ni 54%, Pt 46%"}, {"frequency_cm-1": 143, "symmetry": "Eu", "allowed_in": "neither Raman nor infrared", "gruneisen_parameter": 1.4, "slope_cm-1_per_GPa": 0.9, "kinetic_energy_and_motion": "Ni 100%"}, {"frequency_cm-1": 156, "symmetry": "T2u", "allowed_in": "neither Raman nor infrared", "gruneisen_parameter": 1.9, "slope_cm-1_per_GPa": 1.4, "kinetic_energy_and_motion": "Ni 100%"}, {"frequency_cm-1": 195, "symmetry": "T1u", "allowed_in": "infrared", "gruneisen_parameter": 1.7, "slope_cm-1_per_GPa": 1.6, "kinetic_energy_and_motion": "Ni 95%"}, {"frequency_cm-1": 238, "symmetry": "T2u", "allowed_in": "neither Raman nor infrared", "gruneisen_parameter": 1.94, "slope_cm-1_per_GPa": 2.2, "kinetic_energy_and_motion": "Ni 100%"}, {"frequency_cm-1": 261, "symmetry": "A2u", "allowed_in": "neither Raman nor infrared", "gruneisen_parameter": 2.42, "slope_cm-1_per_GPa": 3.0, "kinetic_energy_and_motion": "Ni 100%"}, {"frequency_cm-1": 265, "symmetry": "T1u", "allowed_in": "infrared", "gruneisen_parameter": 2.31, "slope_cm-1_per_GPa": 2.9, "kinetic_energy_and_motion": "Ni 100%"}, {"frequency_cm-1": 298, "symmetry": "T1u", "allowed_in": "infrared", "gruneisen_parameter": 2.32, "slope_cm-1_per_GPa": 3.2, "kinetic_energy_and_motion": "Ni 83%, Pt 17%"}], "bulk_modulus_GPa": 214}, "structure": {"cell": {"a": 7.119}, "sites": [["Ni", "4a", 0, 0, 0], ["Ni", "24d", 0, 0.25, 0.25], ["Pt", "4b", 0.5, 0.5, 0.5]], "relaxed_in": "r²SCAN", "starting_structure": "a calculated one from the Alexandria database"}, "ground_state": {"method": "r²SCAN", "program": "dft", "energy_above_hull_meV_per_atom": 10, "magnetic_order": "ferromagnetic"}, "notes_on_the_results": {"notes": ["If it's really a metal, free electrons largely hide the infrared lines.", "A separate calculation of its harmonic spectrum, by frozen waves, found no imaginary mode at its own wavevectors."]}, "run_times": {"this_property": ["r²SCAN relaxation in a fixed cell, 3 runs (8 atoms, 1,024 k-points, spin-polarised, 1 step): 5 to 8 s each on 16 vCPUs (AMD EPYC), summing to 21 s.", "r²SCAN finite-difference Γ-point phonons with their ground state, 3 runs (8 atoms, 1,024 k-points, spin-polarised): 2.4 to 3.1 min each on 16 vCPUs (AMD EPYC), summing to 8.3 min.", "Together these used 2.3 vCPU-hours."]}}